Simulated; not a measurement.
{"formula": "MnV(P2O7)2", "space_group": "P1", "property": "dielectric response", "method": {"name": "r²SCAN+U (U = 1.7 eV on Mn and 1 eV on V) finite displacements for the vibrations and the Born charges, by forces and Berry phases, and HSE06 perturbation theory for the electronic permittivity, at 0 K, in its magnetic order", "program": "dft", "known_error": "In our tests of this method on magnetic insulators in which HSE06 gave a value, most of them with a U, the electronic permittivity was typically 5% from the measured one (12 crystals, whose mean errors reached 10%), and the static one typically 7% (15, many measured at room temperature, whose mean errors reached 21%)."}, "notes": ["Perturbation theory here doesn't take r²SCAN with spin, so the electronic permittivity is HSE06's, on the same structure.", "The indices and the reflectance, at normal incidence, hold well below the gap and above the vibrations, and the polarisability is by Clausius and Mossotti's relation. A single permittivity is a mean over directions, and the single index and the reflectance follow from the mean electronic permittivity. The principal indices are listed lowest first, and the birefringence is their spread.", "Tensors have x along a and y in the plane of a and b, and a Born tensor is that of the atom at its site's listed position, with a row for each direction of the field. An element's sites are numbered in the structure's order.", "The listed frequencies are harmonic, at Γ and transverse, with each degenerate set given once. Stability away from Γ wasn't calculated.", "The static permittivity is for a cell that keeps its shape, so it leaves out any part from a piezoelectric strain.", "The remaining notes are on the crystal's structure and ground state.", "In our tests on oxides, the gap in r²SCAN with a U missed measured ones by 0.5 eV on average, and was about as often too wide as too narrow.", "r²SCAN+U can choose the wrong magnetic order, or give one to a crystal that really has none."], "caution": "Some of these results are doubtful; see the notes after them.", "values": {"static_permittivity": 12.4, "electronic_permittivity": 3.55, "ionic_permittivity": 8.89, "refractive_index": 1.88, "principal_refractive_indices": [1.785, 1.88, 1.983], "birefringence": 0.198, "reflectance_below_the_gap": 0.094, "electronic_polarisability_Å3_per_formula_unit": 27.9, "static_permittivity_tensor": [[19.0, 1.12, -0.51], [1.12, 9.11, -1.39], [-0.51, -1.39, 9.2]], "electronic_permittivity_tensor": [[3.84, 0.13, -0.12], [0.13, 3.28, -0.17], [-0.12, -0.17, 3.54]], "born_charges_e": [{"site": "Mn", "mean": 4.02, "tensor": [[4.14, 0, -0.55], [0.29, 3.52, -0.26], [0.59, -0.38, 4.4]]}, {"site": "V", "mean": 6.58, "tensor": [[8.15, 0.06, 1.67], [0.86, 5.82, -0.75], [-1.31, -0.68, 5.78]]}, {"site": "P1", "mean": 4.77, "tensor": [[4.22, 0.57, 0.23], [-0.22, 5.46, -1.01], [-0.72, -1.4, 4.64]]}, {"site": "P2", "mean": 4.39, "tensor": [[4.83, 0.37, -0.28], [0.53, 3.58, -1.77], [-1.13, -1.83, 4.76]]}, {"site": "P3", "mean": 4.54, "tensor": [[5.86, 0.21, -0.84], [-0.25, 4.44, 1.11], [0.46, 1.48, 3.32]]}, {"site": "P4", "mean": 4.32, "tensor": [[5.93, 0.19, -0.68], [-0.21, 3.43, 0.65], [0.63, 0.66, 3.61]]}, {"site": "O1", "mean": -2.32, "tensor": [[-3.8, 1.64, 1.28], [1.28, -1.79, -0.74], [1.07, -0.84, -1.38]]}, {"site": "O2", "mean": -1.74, "tensor": [[-1.38, -0.08, 0.01], [-0.17, -2.12, -1.04], [-0.33, -0.94, -1.73]]}, {"site": "O3", "mean": -2.0, "tensor": [[-2.75, -0.65, 0.87], [-0.75, -1.4, 0.53], [1.28, 0.59, -1.87]]}, {"site": "O4", "mean": -2.31, "tensor": [[-3.88, -1.28, -1.88], [-0.56, -1.22, -0.49], [-1.2, -0.73, -1.84]]}, {"site": "O5", "mean": -1.93, "tensor": [[-2.38, 0.6, -0.83], [0.79, -1.39, 0.85], [-0.81, 0.64, -2.02]]}, {"site": "O6", "mean": -2.49, "tensor": [[-1.19, -0.64, 0.37], [-0.79, -3.57, 2.42], [0.73, 2.34, -2.71]]}, {"site": "O7", "mean": -2.17, "tensor": [[-1.77, -0.91, 1.15], [-0.86, -1.75, 1.53], [1.29, 1.53, -2.98]]}, {"site": "O8", "mean": -2.3, "tensor": [[-3.51, -1.43, -1.43], [-1.26, -1.63, -0.89], [-1.13, -0.76, -1.75]]}, {"site": "O9", "mean": -1.88, "tensor": [[-2.07, 0.26, -1.04], [0.61, -1.41, 0.49], [-1.07, 0.4, -2.15]]}, {"site": "O10", "mean": -2.01, "tensor": [[-1.29, 0.42, 0.08], [0.84, -3.52, -0.54], [0.13, -0.62, -1.22]]}, {"site": "O11", "mean": -2.05, "tensor": [[-3.42, 1.19, 1.52], [0.64, -1.25, -0.48], [0.92, -0.62, -1.48]]}, {"site": "O12", "mean": -1.96, "tensor": [[-2.52, -1.04, 0.61], [-1.12, -1.66, 0.58], [1.22, 0.97, -1.71]]}, {"site": "O13", "mean": -1.76, "tensor": [[-1.6, 0.78, -0.04], [0.45, -2.1, 0.44], [-0.27, 0.81, -1.57]]}, {"site": "O14", "mean": -1.71, "tensor": [[-1.58, -0.26, -0.22], [-0.1, -1.45, -0.62], [-0.35, -0.63, -2.1]]}], "infrared_active_frequencies_cm-1": [66, 99, 125, 137, 158, 173, 177, 202, 208, 211, 221, 227, 241, 261, 268, 283, 293, 301, 323, 329, 349, 354, 376, 387, 399, 410, 432, 434, 464, 466, 484, 507, 517, 528, 536, 566, 571, 582, 602, 628, 632, 754, 779, 873, 885, 906, 927, 974, 1026, 1034, 1076, 1090, 1103, 1110, 1139, 1222, 1252], "permittivity_that_each_adds": [0.06, 0.02, 0.02, 0.52, 0.04, 0.13, 0.26, 0.3, 0.06, 0.39, 0.44, 0.25, 0.16, 1.3, 0.1, 0.38, 0.5, 0.19, 0.17, 0.29, 0.15, 0.24, 0.36, 0.46, 0.0, 0.03, 0.14, 0.04, 0.05, 0.01, 0.14, 0.13, 0.02, 0.03, 0.03, 0.05, 0.01, 0.01, 0.01, 0.07, 0.06, 0.04, 0.0, 0.22, 0.05, 0.28, 0.08, 0.31, 0.01, 0.03, 0.02, 0.04, 0.01, 0.01, 0.1, 0.06, 0.01], "other_optical_frequencies_cm-1": [], "highest_polar_longitudinal_frequency_cm-1": 1283}, "structure": {"cell": {"a": 4.759, "b": 6.994, "c": 7.987, "alpha": 87.37, "beta": 88.47, "gamma": 73.11}, "sites": [["Mn", "1a", -0.0026, 0.0016, 0.0017], ["V", "1a", 0.4259, 0.544, 0.5021], ["P", "1a", 0.4498, 0.1571, 0.7668], ["P", "1a", 0.6073, 0.765, 0.1802], ["P", "1a", 0.8171, 0.7675, 0.6909], ["P", "1a", 0.9941, 0.3765, 0.2733], ["O", "1a", 0.0558, 0.7126, 0.5534], ["O", "1a", 0.0872, 0.1865, 0.1863], ["O", "1a", 0.1675, 0.1089, 0.811], ["O", "1a", 0.2546, 0.4458, 0.3284], ["O", "1a", 0.3701, 0.8104, 0.0524], ["O", "1a", 0.3796, 0.3482, 0.6524], ["O", "1a", 0.4836, 0.7443, 0.3599], ["O", "1a", 0.603, 0.6417, 0.672], ["O", "1a", 0.6279, 0.1717, 0.9162], ["O", "1a", 0.6363, 0.9933, 0.6412], ["O", "1a", 0.7892, 0.38, 0.4287], ["O", "1a", 0.7975, 0.9033, 0.1836], ["O", "1a", 0.8081, 0.5437, 0.1454], ["O", "1a", 0.9334, 0.7574, 0.8618]], "relaxed_in": "r²SCAN+U (U = 1.7 eV on Mn and 1 eV on V)", "starting_structure": "a calculated one from the Materials Project"}, "ground_state": {"method": "r²SCAN+U", "program": "dft", "energy_above_hull_meV_per_atom": 28, "magnetic_order": "ferromagnetic", "kind_of_order_is_decided_in_this_method": false}, "notes_on_the_results": {"notes": ["Of the 8.89 that the ions add to the mean permittivity, 1.30 comes from the vibration at 261 cm⁻¹ (kinetic energy 66% O, 21% V and 10% P). The lowest vibration that adds 0.1 or more is at 137 cm⁻¹ (53% O, 23% P and 15% V), and adds 0.52. The polar vibrations' mean frequency, weighted by what each adds and taken over inverse squares, is 262 cm⁻¹. That leaves out those under 125 cm⁻¹, which together add only 0.08.", "The lowest optical vibration's kinetic energy is 63% O and 30% P, and the highest one's 60% O and 40% P.", "Where the gap without exact exchange is narrow or closed, as it is here, HSE06's electronic permittivity can be far off.", "For comparison, the crystal was relaxed again and calculated wholly in PBEsol, with a U of 3.9 eV on Mn and 2.4 eV on V. Its volume there is 1.2% larger. Its gap on the k-mesh is then 1.00 eV. That gives a mean electronic permittivity of 4.39 and a static one of 13.4, with the lowest vibration at 64 cm⁻¹. That relaxation, and any run in PBEsol with phonons or Berry phases, count in this record's times, but not in its values.", "The remaining notes are on the crystal's structure and ground state.", "The magnetic order is undecided, since the lowest states are too close to rank with confidence.", "The gap depends on the order: in r²SCAN+U and on the same k-points, another state, with opposed spins and no net moment, has a gap that is 0.06 eV wider."]}, "run_times": {"this_property": ["r²SCAN+U finite-difference Γ-point phonons with their ground state (20 atoms, 96 k-points, spin-polarised): 24 min on 16 vCPUs (AMD EPYC).", "r²SCAN+U single point with Berry-phase polarisation, 121 runs (20 atoms, 240 k-points, spin-polarised): 29 s to 3.1 min each on 16 vCPUs, summing to 2.2 h.", "HSE06 single point (20 atoms, 36 k-points, spin-polarised): 14 min on 16 vCPUs (Intel Xeon).", "HSE06 DFPT permittivity and Born charges with their ground state (20 atoms, 36 k-points, further k-points of its own for the field's response, spin-polarised): 7.0 min on 32 vCPUs (Intel Xeon).", "PBEsol+U single point, 2 runs (20 atoms, 48 k-points, spin-polarised): 14 to 16 s each on 16 vCPUs (Intel Xeon).", "PBEsol+U single point, 3 runs (20 atoms, spin-polarised): from 11 s (24 k-points, light settings) to 1.7 min (160 k-points) on 4 vCPUs, summing to 2.2 min.", "PBEsol+U search for the lowest filling of the orbitals, 2 runs (20 atoms, 12 k-points, spin-polarised, light settings): 6 to 22 s each on 4 vCPUs.", "PBEsol+U relaxation (20 atoms, 72 k-points, spin-polarised, 8 steps): 27 s on 16 vCPUs (AMD EPYC).", "PBEsol+U single point with band energies, 2 runs (20 atoms, 160 k-points, spin-polarised): 37 s (bands at 74 k-points) and 86 s (bands at 155 k-points) on 16 vCPUs.", "PBEsol+U DFPT Γ-point phonons, permittivity and Born charges with their ground state (20 atoms, 96 k-points, further k-points of its own for the field's response, spin-polarised): 11 min on 16 vCPUs (Intel Xeon).", "Together these used 53 vCPU-hours."]}}